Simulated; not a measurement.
{"formula": "Sr2Ga2O5", "space_group": "Pbca", "property": "electric field gradients and quadrupole couplings", "method": {"name": "r²SCAN", "program": "dft", "known_error": "In our tests on 74 crystals, 83 quadrupole couplings of various elements lay typically 10% from the measured ones, and within 25% four times in five, though small ones can be far off."}, "notes": ["The gradients are for atoms at rest. Vzz is the tensor's principal value of largest size. A coupling is the size of eQVzz/h, for the isotope's tabulated quadrupole moment Q (Stone, IAEA, INDC(NDS)-0833, 2021). A site's number counts its element's sites in the structure's order.", "The remaining notes are on the crystal's structure and ground state.", "The measured crystal that matches it was made under high pressure, and may be only metastable at normal pressure.", "The gap in r²SCAN is typically 20 to 30% too narrow, by our tests."], "caution": "Some of these results are doubtful; see the notes after them.", "values": {"sites": {"Sr1": {"Vzz_1e21_V_per_m2": -6.39, "asymmetry": 0.37, "isotope": "87Sr", "quadrupole_coupling_size_MHz": 47.1, "highest_NQR_line_MHz": 7.76}, "Sr2": {"Vzz_1e21_V_per_m2": 5.92, "asymmetry": 0.75, "isotope": "87Sr", "quadrupole_coupling_size_MHz": 43.6, "highest_NQR_line_MHz": 6.93}, "Ga1": {"Vzz_1e21_V_per_m2": 4.46, "asymmetry": 0.82, "Vzz_axis": "at 78° to its shortest bond (to O)", "isotope": "69Ga", "quadrupole_coupling_size_MHz": 18.4, "highest_NQR_line_MHz": 10.2}, "Ga2": {"Vzz_1e21_V_per_m2": 5.34, "asymmetry": 0.43, "Vzz_axis": "at 79° to its shortest bond (to O)", "isotope": "69Ga", "quadrupole_coupling_size_MHz": 22.1, "highest_NQR_line_MHz": 11.4}, "O1": {"Vzz_1e21_V_per_m2": 6.15, "asymmetry": 0.12, "isotope": "17O", "quadrupole_coupling_size_MHz": 3.81, "highest_NQR_line_MHz": 1.14}, "O2": {"Vzz_1e21_V_per_m2": 7.47, "asymmetry": 0.62, "isotope": "17O", "quadrupole_coupling_size_MHz": 4.62, "highest_NQR_line_MHz": 1.3}, "O3": {"Vzz_1e21_V_per_m2": 7.41, "asymmetry": 0.71, "isotope": "17O", "quadrupole_coupling_size_MHz": 4.59, "highest_NQR_line_MHz": 1.27}, "O4": {"Vzz_1e21_V_per_m2": 6.97, "asymmetry": 0.53, "isotope": "17O", "quadrupole_coupling_size_MHz": 4.32, "highest_NQR_line_MHz": 1.23}, "O5": {"Vzz_1e21_V_per_m2": 6.07, "asymmetry": 0.12, "isotope": "17O", "quadrupole_coupling_size_MHz": 3.76, "highest_NQR_line_MHz": 1.12}}}, "structure": {"cell": {"a": 9.647, "b": 10.71, "c": 9.982}, "sites": [["Sr", "8c", 0.0061, 0.2489, 0.0056], ["Sr", "8c", 0.2487, 0.2275, 0.2458], ["Ga", "8c", 0.0378, 0.0303, 0.7361], ["Ga", "8c", 0.2329, 0.5046, 0.9659], ["O", "8c", 0.0106, 0.6925, 0.7334], ["O", "8c", 0.0903, 0.0617, 0.3588], ["O", "8c", 0.1086, 0.5606, 0.3808], ["O", "8c", 0.1927, 0.068, 0.628], ["O", "8c", 0.2434, 0.6742, 0.9869]], "relaxed_in": "r²SCAN", "starting_structure": "a measured one from the Crystallography Open Database"}, "ground_state": {"method": "r²SCAN", "program": "dft", "energy_above_hull_meV_per_atom": 0, "magnetic_order": "none"}, "notes_on_the_results": {"notes": ["By Löwdin's projections, Ga1's p orbital along the axis of Vzz holds 0.42 electrons, and the two across it 0.44 each on average; Ga2's p orbital along the axis of Vzz holds 0.41 electrons, and the two across it 0.44 each on average. These counts move charge from anions to cations, so they compare only between sites with like neighbours, and to about 0.03 electron. In our tests an imbalance of under 0.2 electron followed the gradient poorly.", "Where the asymmetry is near 1, Vzz's sign and axis say little."]}, "run_times": {"this_property": ["r²SCAN single point with electric field gradients (72 atoms, 36 k-points): 29 s on 16 vCPUs (AMD EPYC).", "r²SCAN single point (72 atoms, 36 k-points): 40 s on 16 vCPUs (AMD EPYC).", "Together these used 18 vCPU-minutes."]}}